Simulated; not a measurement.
{"formula": "BSeF", "space_group": "P3m1", "property": "lattice thermal conductivity", "of": {"temperature_K": 300}, "method": {"name": "the phonons' Boltzmann equation with three-phonon, four-phonon and isotope scattering, and wave-like tunnelling between branches, on forces from r²SCAN+rVV10", "program": "The DFT code, and phono3py 4.13, with our own scripts for the force constants, the four-phonon rates and the isotopes' scattering", "known_error": "In our test of r²SCAN+rVV10 near 300 K on 14 crystals of layers or chains, and none of molecules, it was typically a factor of 1.4 from the measured value, and mostly too high. Our first tests had four-phonon rates from the quartic constants alone. With this record's method, on r²SCAN's or r²SCAN+rVV10's forces from the DFT code, 68 crystals' conductivities near 300 K lay a median of 12% above their measured values, and missed them by a factor of 1.3 on average. Most of those have no molecular ion."}, "notes": ["The conductivity is a mean over directions, for the perfect lattice as it is at 0 K, whether or not that survives to this temperature.", "The force constants were fitted to the forces in 128 randomly displaced supercells, with Born charges found by perturbation theory with r²SCAN.", "Across weak bonds the value is the least sure: in three layered crystals, other random supercells moved it by 11 to 24%, and the ratio of the best direction to the worst by up to 37%.", "The strongest bonds set the cubic forces' share, which says little of a loosely held atom.", "The carriers' medians are weighted by the heat that each mode carries, and that of the free path needn't be the product of the other two. These medians follow whichever modes still carry the heat, so more scattering can raise them.", "The carriers' speed along a direction is only its part that way, and the figures that name no direction are of the mean.", "Branches are counted from the lowest at each wavevector.", "The phonons' mesh has 5,733 wavevectors, and a listed mode's share of the heat is that of all its equivalent wavevectors together. The modes nearest Γ also stand for the longer waves that the mesh misses, so their shares, and those of the lowest frequencies, depend on the mesh. The four-phonon rates are sampled at random, so the lifetime and share of a mode that is scattered mostly that way can be far off.", "The grains' walls are taken to scatter every phonon. The values by axis within one grain include tunnelling.", "The crystal is taken as perfectly ordered, and any mixing of its elements on one kind of site, as in a solid solution, would usually lower the conductivity, and greatly if their masses differ widely.", "Wavevectors q are in the reciprocal axes of the conventional cell.", "The remaining notes are on the crystal's structure and ground state.", "The gap in r²SCAN+rVV10 is typically 20 to 30% too narrow, by our tests."], "values": {"conductivity_W_per_m_K": 18, "conductivity_by_axis_W_per_m_K": {"a": 26, "b": 26, "c": 1.7}, "isotopically_pure_conductivity_W_per_m_K": 18, "conductivity_in_100_nm_grains_W_per_m_K": 9.1, "conductivity_by_axis_within_one_100_nm_grain_W_per_m_K": {"a": 13, "b": 13, "c": 1.2}, "frequency_below_which_heat_is_carried_in_100_nm_grains_cm-1": {"50%": 94, "90%": 182}, "percent_of_heat_by_the_lowest_three_branches_in_100_nm_grains": 90, "lattice_thermal_diffusivity_mm2_per_s": 9.3, "isochoric_heat_capacity_MJ_per_m3_K": 1.94, "heat_carriers": {"median_free_path_nm": null, "median_speed_km_per_s": 3.9, "median_lifetime_ps": null, "percent_of_heat_capacity_that_carries_half_the_heat": null}, "heat_carriers_along_the_best_direction": {"median_speed_km_per_s": 3.2, "median_lifetime_ps": null, "percent_of_heat_capacity_that_carries_half_the_heat": null}, "heat_carriers_along_the_worst_direction": {"median_speed_km_per_s": 1.1, "median_lifetime_ps": null, "percent_of_heat_capacity_that_carries_half_the_heat": null}, "frequency_below_which_heat_is_carried_cm-1": {"50%": 63, "90%": 149}, "percent_of_heat_by_frequency_cm-1": {"0 to 25": 12, "25 to 50": 31, "50 to 75": 18, "75 to 100": 12, "100 to 125": 9, "125 to 150": 8, "150 to 175": 4, "175 to 200": 1, "200 to 225": 1, "over 225": 4}, "percent_of_heat_by_branch": {"1": 9, "2": 44, "3": 42, "4": 2, "5": 2, "6": 1, "7 to 9": 1}, "modes_that_carry_the_most_heat": [{"branch": 3, "at": "q = (1/21, 0, 0)", "equivalent_wavevectors": 6, "frequency_cm-1": 37, "speed_km_per_s": 6.5, "lifetime_ps": null, "percent_of_heat": null}, {"branch": 2, "at": "q = (1/21, 0, 0)", "equivalent_wavevectors": 6, "frequency_cm-1": 24, "speed_km_per_s": 4.1, "lifetime_ps": null, "percent_of_heat": null}, {"branch": 3, "at": "q = (0, 1/21, 1/13)", "equivalent_wavevectors": 6, "frequency_cm-1": 38, "speed_km_per_s": 6.4, "lifetime_ps": null, "percent_of_heat": null}, {"branch": 3, "at": "q = (1/21, 0, 1/13)", "equivalent_wavevectors": 6, "frequency_cm-1": 38, "speed_km_per_s": 6.4, "lifetime_ps": null, "percent_of_heat": null}, {"branch": 2, "at": "q = (1/21, 0, 1/13)", "equivalent_wavevectors": 6, "frequency_cm-1": 24, "speed_km_per_s": 4.0, "lifetime_ps": null, "percent_of_heat": null}, {"branch": 2, "at": "q = (0, 1/21, 1/13)", "equivalent_wavevectors": 6, "frequency_cm-1": 25, "speed_km_per_s": 4.0, "lifetime_ps": null, "percent_of_heat": null}, {"branch": 3, "at": "q = (1/21, 1/21, 1/13)", "equivalent_wavevectors": 12, "frequency_cm-1": 63, "speed_km_per_s": 5.9, "lifetime_ps": null, "percent_of_heat": null}, {"branch": 2, "at": "q = (1/21, 1/21, 1/13)", "equivalent_wavevectors": 12, "frequency_cm-1": 42, "speed_km_per_s": 4.1, "lifetime_ps": null, "percent_of_heat": null}], "heat_capacity_weighted_anharmonic_linewidth_percent_of_frequency": 1.1, "cubic_forces_at_classical_thermal_displacements_percent_of_harmonic": 15, "four_phonon_percent_of_heat_carrying_phonons_scattering": 26, "tunnelling_percent_of_conductivity": 0}, "structure": {"cell": {"a": 3.276, "c": 5.102}, "sites": [["B", "1a", 0, 0, 0], ["Se", "1b", "1/3", "2/3", 0.1802], ["F", "1a", 0, 0, 0.7373]], "relaxed_in": "r²SCAN+rVV10", "starting_structure": "a calculated one from the Alexandria database"}, "ground_state": {"method": "r²SCAN+rVV10", "program": "dft", "energy_above_hull_meV_per_atom": 29, "magnetic_order": "none"}, "notes_on_the_results": {"notes": ["The isotopes' scattering is by Tamura's formula, with each atom's density of modes from our own sum over 111,111 wavevectors, in place of phono3py's widths.", "The four-phonon rates are our own sum of the golden rule. Beside the quartic constants, their amplitude has the cubic ones in second order, which cancel much of the quartic term where stiff bonds swing.", "Resonances, which the three-phonon rates already count, are subtracted from the four-phonon ones, and a rate that then falls below zero is set to zero. Setting those rates to zero raises the mean linewidth by at least 10%.", "In a piezoelectric crystal single modes' lifetimes are sensitive to the dynamical quadrupoles, which are left out. So the listed modes have no lifetimes or shares of the heat, and only the speed is given for the carriers.", "The conductivity would be 53% higher without four-phonon scattering, and 9% lower in the relaxation-time approximation. The rise without four-phonon scattering is more than those collisions' share suggests, partly since it rests on modes with little other scattering, which are sampled coarsely.", "Our own correction for the longest sound waves, which phono3py's mesh samples poorly, gives 10% of the conductivity.", "By the fitted force constants, the lowest optical mode at Γ is 213 cm⁻¹, moving the atoms mostly perpendicular to c, with 81% of its kinetic energy on F and 19% on Se; and the lowest mode of the waves that double the cell, at A, is 30 cm⁻¹, moving the atoms mostly perpendicular to c, with 74% of its kinetic energy on Se and 16% on F. Under 40 cm⁻¹ the fit can be off by tens of cm⁻¹, and can hide a weak instability. A mode can be low because its atoms are heavy, so these shares needn't show which atom is held most loosely.", "A separate calculation of its harmonic spectrum, by frozen waves, found no imaginary mode at its own wavevectors."]}, "run_times": {"this_property": ["Drawing of randomly displaced supercells: 1 s on 4 vCPUs (AMD EPYC).", "r²SCAN+rVV10 single point, 128 runs: from 5 s (24 atoms, 4 k-points) to 31 s (30 atoms, 12 k-points) on 4 vCPUs (Intel Xeon), summing to 31 min.", "r²SCAN+rVV10 single point, 4 runs (30 atoms, 18 k-points): 5 to 14 s each on 16 vCPUs, summing to 39 s.", "r²SCAN DFPT permittivity and Born charges with their ground state (3 atoms, 240 k-points, further k-points of its own for the field's response): 12 s on 4 vCPUs (Intel Xeon).", "phono3py and our own script, phonon Boltzmann transport with three-phonon scattering and randomly sampled four-phonon processes, after a fit of force constants to given forces (3 atoms, 5,733 three-phonon q-points): 13 min on 16 vCPUs (AMD EPYC).", "Together these used 5.6 vCPU-hours."]}}